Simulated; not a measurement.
{"formula": "La7Pd3", "space_group": "P6_3mc", "property": "pair of antisites", "of": {"defect": "La and Pd on each other's sites", "ends_as": "another defect, in which an exchanged atom lies far from the site that it was given", "charge": 0}, "method": {"name": "r²SCAN supercell, relaxed in a fixed cell", "program": "dft", "known_error": "It wasn't checked against measurement; in our tests larger cells changed it by up to 0.52 eV, and may change it by more where the two atoms aren't neighbours or leave their sites."}, "notes": ["Two nearby atoms of unlike elements, from among La and Pd, were exchanged in a supercell of 60 atoms that repeats every 10.4 Å, and all atoms were relaxed in the fixed cell.", "An element's sites are numbered in the order in which the structure lists them."], "caution": "Some of these results are doubtful; see the notes after them.", "structure": {"cell": {"a": 10.355, "c": 6.633}, "sites": [["La", "2b", "1/3", "2/3", 0], ["La", "6c", 0.1253, 0.8747, 0.215], ["La", "6c", 0.4634, 0.5366, 0.5159], ["Pd", "6c", 0.1883, 0.8117, 0.7599]], "relaxed_in": "r²SCAN", "starting_structure": "a calculated one from the Materials Project"}, "values": {"energy_to_exchange_two_nearby_atoms_eV": 1.82}, "ground_state": {"method": "r²SCAN", "program": "dft", "energy_above_hull_meV_per_atom": 0, "magnetic_order": "none"}, "notes_on_the_results": {"notes": ["Those differ slightly, which adds to the error of any difference between the runs, and can by itself fail a check.", "The cheapest pair that stays exchanged is La1–Pd (5.47 Å), whose exchange takes 1.82 eV.", "The exchanged Pd ends 1.6 Å and the exchanged La ends 2.1 Å from the site that it was given, so the energy is that of what the swap turns into, and not of a plain pair of antisites. The distances that shorten by 0.4 Å or more, to under 3.6 Å, are 1 La–Pd from 4.14 to 2.86 Å, 4 La–Pd from 3.66 to 2.95 Å, 2 La–Pd from 4.14 to 3.00 Å, 2 La–Pd from 3.67 to 3.09 Å and 2 La–Pd from 4.51 to 3.41 Å. In all, 1 Pd and 3 La move by 1.4 to 2.1 Å.", "A learned potential (PET-OMat) gave DFT its first guesses. It also pushed the atoms around this pair to look for other minima, and the lowest that it reached in that way went back in DFT. Also relaxed: La1–Pd (5.67 Å), 0.82 eV higher. That comparison is only on the relaxation's coarser k-points. La1–Pd (3.05 Å), La2–Pd (3.22 Å), La3–Pd (2.96 Å), La2–Pd (2.99 Å) and La3–Pd (3.67 Å) don't count, since on relaxing one of the two atoms goes back to its own site. But the exchange of La1–Pd (3.05 Å) then leaves another defect, with an atom of Pd 4.1 Å from the nearest Pd site. That takes only about 0.9 eV, on the relaxation's k-points and with no further check, so the crystal may disorder more easily than its swap suggests. A further pair was relaxed only with that potential, which puts La2–Pd (3.79 Å) higher, though it can misrank them."]}, "run_times": {"this_property": ["The learned potential PET-OMat, relaxations of a supercell with an antisite pair, 2 runs (60 atoms, 4 defect positions): 35 to 82 s each on 16 vCPUs (AMD EPYC).", "r²SCAN relaxation in a fixed cell, 16 runs (60 atoms, 18 k-points): from 4.2 min (5 steps) to 48 min (spin-polarised, 10 steps) on 16 vCPUs (AMD EPYC), summing to 4.9 h.", "r²SCAN single point, 17 runs: from 46 s (20 atoms, 324 k-points) to 36 min (60 atoms, 18 k-points, spin-polarised) on 16 vCPUs, summing to 5.9 h.", "r²SCAN single point (20 atoms, 54 k-points): 48 s on 4 vCPUs (AMD EPYC).", "r²SCAN single point, 2 runs (60 atoms, 18 k-points, spin-polarised): 57 to 74 min each on 16 vCPUs (AMD EPYC).", "Together these used 208 vCPU-hours.", "Its runs, timed or not, include those on the perfect crystal."]}}